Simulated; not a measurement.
{"formula": "WSi2", "space_group": "I4/mmm", "property": "the elastic constants, and the bulk, shear and Young's moduli", "method": {"name": "small strains, starting from the crystal as relaxed in PBE+D3", "program": "our DFT code", "run_in": "PBE+D3", "as_run": ["Our DFT code strained the relaxed crystal, in PBE+D3."], "in_general": "The cell is strained slightly along each independent direction, its atoms are relaxed, and the elastic constants are read from the stresses, in the ground state's own method and magnetic order. The moduli are Hill's means for a dense polycrystal at 0 K. They say how a perfect crystal gives at first, and nothing of when it yields or breaks. Our DFT code, VASP or ABINIT gives the forces and stresses, and our own scripts fit the constants to them. Outside our DFT code they also relax the atoms, and they correct VASP's stress for its cutoff."}, "notes": ["Our DFT code strained the relaxed crystal, in PBE+D3."], "structure": {"cell": {"a": 3.193, "c": 7.797}, "sites": [["W", "2a", 0, 0, 0], ["Si", "4e", 0, 0, 0.3341]], "relaxed_in": "PBE+D3", "starting_structure": "a measured one from the Crystallography Open Database"}, "values": {"bulk_modulus_in_GPa": 236, "shear_modulus_in_GPa": 206, "Young's_modulus_in_GPa": 478}, "notes_on_the_results": {"notes": ["Elastic constants in GPa (atoms relaxed under strains of about 2%, x along a and y in the plane of a and b): C₁₁ = 448, C₁₂ = 128, C₁₃ = 100, C₃₃ = 578, C₄₄ = 217, C₆₆ = 221.", "A polycrystal, by Hill's mean: bulk modulus 236 GPa, shear modulus 206 GPa, Young's modulus 478 GPa, Poisson's ratio 0.16."]}, "run_times": {"this_calculation": ["Our DFT code, PBE+D3 relaxation in a fixed cell for the elastic constants, 4 runs (3 atoms, 23×23×23 k-mesh, 3 steps): 7 to 25 s each on 16 vCPUs, summing to 61 s."]}}